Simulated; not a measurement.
{"formula": "Dy2OS2", "space_group": "P2_1/c", "property": "point defect", "of": {"defect": "N on O's site"}, "method": {"name": "HSE06 supercell at one k-point, with the atoms held where r²SCAN left them after a search in PBEsol, and corrected for its size", "program": "VASP 6.6.1, with our DFT code for the band gap and the permittivities, and pydefect 0.10.1 for the correction"}, "notes": ["Charges from +3 to −1 were calculated, in a supercell of 60 atoms whose images lie 9.7 Å apart. There, at one mean-value k-point, away from Γ, VASP relaxed 18 defect structures with PBEsol, and then, with r²SCAN, the best at each charge that the defect held. A relaxation stops, often at its first step in the second functional, once it is predicted to gain under 4 meV more in the first or 8 meV in the second, and that gain is counted. One that runs out of steps may have up to 50 meV left. The size correction (after Kumagai and Oba) uses a static permittivity of 15.8 to 16.8 by axis.", "Only the nearest neighbours are listed, so longer bonds may be left out.", "The remaining notes are on the crystal's structure and ground state.", "Dy is calculated as trivalent, with its 4f electrons held in the core, so their moment and levels are left out. Its PAW file is pslibrary's, regenerated with an added f projector that was set by agreement with VASP.", "The gap in r²SCAN is usually too narrow, but the 4f levels that are left out, above all Pr's and Tb's, can really lie inside a wide gap, and make the real one narrower still."], "caution": "Some of these results are doubtful; see the notes after them.", "values": {"host_band_gap_eV": 3.54, "stable_charges": [3, 1, -1], "further_charges_may_be_stable": true, "transition_levels": [{"charges": "+3/+1", "above_valence_band_eV": 0.3, "below_conduction_band_eV": 3.24}, {"charges": "+1/-1", "above_valence_band_eV": 0.92, "below_conduction_band_eV": 2.62}]}, "structure": {"cell": {"a": 8.256, "b": 6.879, "c": 6.849, "beta": 99.44}, "sites": [["Dy", "4e", 0.0763, 0.1434, 0.3218], ["Dy", "4e", 0.3613, 0.5539, 0.2497], ["O", "4e", 0.1166, 0.0871, 0.6498], ["S", "4e", 0.1801, 0.6344, 0.5754], ["S", "4e", 0.4236, 0.2229, 0.4697]], "relaxed_in": "r²SCAN", "starting_structure": "a measured one from the Crystallography Open Database"}, "ground_state": {"method": "r²SCAN", "program": "our DFT code", "energy_above_hull_meV_per_atom": 9, "magnetic_order_without_4f_moments": "none"}, "notes_on_the_results": {"notes": ["VASP then ran HSE06 on six of the defect's structures and on the perfect cell, with the atoms held. Those are the states that were stable in r²SCAN or might become so, and the hybrid hasn't tested any other charge. The valence-band top is the perfect cell's highest level, moved by r²SCAN's step from its k-point to the true top, and the gap of 3.5 eV is HSE06's by our DFT code. The 4f electrons of Dy are held in the core, so any band edge, level or trapping that they would bring is left out.", "As the Fermi level rises through the gap, the defect's charge goes from +3 to +1, then −1. (+3/+1) lies 0.30 eV above the valence-band top and 3.24 eV below the conduction-band bottom. It takes more than one electron at once, but there the charge +2 lies 0.00 eV higher, so near that a negative U isn't shown. (+1/−1) lies 0.92 eV above the valence-band top and 2.62 eV below the conduction-band bottom. It takes more than one electron at once (negative U), and there the charge 0 lies 0.38 eV higher.", "Counting from the valence-band top, the study from r²SCAN's energies, in the same gap, has (+3/+2) at 0.13 eV; (+2/+1) at 0.36 eV; (+1/−1) at 0.87 eV.", "At a charge of −1, it has 4 Dy at 2.18 to 2.23 Å, where O had 4 Dy at 2.24 to 2.28 Å. At a charge of +1, it has 1 S at 1.77 Å and 3 Dy at 2.24 to 2.38 Å, where O had 4 Dy at 2.24 to 2.28 Å (of which 1 Dy is now 3.41 Å away), and lies 1.0 Å off the site. At a charge of +3, it has 1 S at 1.64 Å and 2 Dy at 2.31 to 2.34 Å, where O had 4 Dy at 2.24 to 2.28 Å (of which 2 Dy are now 2.51 to 3.57 Å away), and lies 1.1 Å off the site, and one S atom has moved 1.4 Å off its site, and two S have formed a bond of 2.18 Å.", "At a charge of +2, HSE06 leaves a force of 0.7 eV/Å, net of any in the perfect cell, on an atom of a localised state that misses being stable by 0.00 eV, so that state might gain up to some tenths of an eV by relaxing.", "HSE06 often makes so wide a gap too narrow, by a few tenths of an eV or, in the widest, by over 2 eV, so levels may lie further from one edge or both than is given, and one just inside the true gap may be missed."], "on_the_method": {"known_error": "Only two deep acceptors' levels were checked, which were 0.06 and 0.13 eV deeper than measured."}}, "run_times": {"this_property": ["Our DFT code, r²SCAN single point (20 atoms, 30 k-points): 12 s on 4 vCPUs (AMD EPYC).", "Our DFT code, HSE06 single point with band energies (20 atoms, 30 k-points, bands at 1 k-point): 2.5 min on 16 vCPUs (AMD EPYC).", "Our DFT code, r²SCAN single point with band energies (20 atoms, 54 k-points, bands at 4 k-points): 19 s on 4 vCPUs (AMD EPYC).", "Our DFT code, r²SCAN DFPT Γ-point phonons, permittivity and Born charges with their ground state (20 atoms, 30 k-points, 288-point k-mesh for the field's response in a reduced basis): 11 min on 16 vCPUs (AMD EPYC).", "pydefect, finite-size charge corrections, 29 runs: 2 to 5 s each on 4 vCPUs, summing to 75 s.", "Its runs, timed or not, include those on the perfect crystal, and the semilocal search for the defect's structures."]}}